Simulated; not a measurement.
{"formula": "BaAuIn2Sn", "space_group": "Imm2", "property": "relaxed structure and formation energy", "method": {"name": "r²SCAN", "program": "dft", "known_error": "On alloys and other crystals with few anions or none in our tests, it missed measured formation enthalpies by 0.05 eV per atom and volumes by 1.5% on average. Its competing phases and elements may have used any of our builds. Put on one zero, their energies agreed within 0.13 meV per atom in nine of ten, but about one magnetic run in fifty ended in another state."}, "notes": ["A learned potential took the relaxation's first steps, and DFT finished it. No distortion of lower symmetry was looked for, except any that an order of spins or orbitals brings, so the crystal may be unstable against one.", "The values with spin–orbit coupling rest on a further run, with no atom moved. All the others leave it out.", "The hull is built from a list of measured and predicted phases of these elements, in the same method. Most of those were relaxed by a learned potential and then loosely by DFT, which in a few left the potential's cell as it was.", "In our tests the cohesive energies of 22 transition metals missed by 0.4 eV per atom on average, and a compound carries its elements' errors in proportion.", "The states at the Fermi level are averaged over about 0.1 eV.", "A label such as In1 counts that element's sites, in the structure's order.", "The formation energy is relative to bcc Ba, fcc Au, tetragonal In and grey Sn.", "r²SCAN puts grey tin, the reference for Sn, about 0.1 eV per atom too far below white tin, the metal (against the real difference in Mehl et al., arXiv:2010.07168). So a metal's formation energy can be about 0.1 eV too high for each Sn atom, as our fit to measured intermetallics also finds, with a wide scatter. That changes its energy above the hull only where elemental Sn is a competing phase."], "values": {"formation_energy_eV_per_atom": -0.599, "energy_above_hull_meV_per_atom": 30, "cohesive_energy_eV_per_atom": 3.3, "band_gap_eV": 0.0, "states_at_fermi_level_per_eV_per_atom": 0.41, "unenhanced_sommerfeld_coefficient_mJ_per_K2_per_mol_of_atoms": 0.96, "density_g_per_cm3": 8.07, "volume_Å3_per_atom": 28.09, "magnetic_order": "none", "formation_energy_with_spin_orbit_eV_per_atom": -0.609, "band_gap_with_spin_orbit_eV": 0.0, "states_at_fermi_level_with_spin_orbit_per_eV_per_atom": 0.4, "dimensions_of_bonding": 3, "is_polar": true, "nearest_neighbours_Å": {"Au–In": 2.72, "Au–Sn": 2.8, "Ba–In": 3.65}, "neighbours": {"Ba": "8 In (4 at 3.65, 2 at 3.78 and 2 at 3.89 Å), 4 Au at 3.75 Å and 4 Sn (2 at 3.79 and 2 at 3.88 Å)", "Au": "3 In (1 at 2.72 and 2 at 2.81 Å), 2 Sn at 2.80 Å and 4 Ba at 3.75 Å", "In1": "1 Au at 2.72 Å, 2 In at 3.03 Å, 2 Sn at 3.03 Å and 4 Ba at 3.65 Å", "In2": "2 Au at 2.81 Å, 2 In at 3.03 Å, 4 Sn at 3.44 Å and 4 Ba (2 at 3.78 and 2 at 3.89 Å) [distorted cuboctahedron]", "Sn": "2 Au at 2.80 Å, 6 In (2 at 3.03 and 4 at 3.44 Å) and 4 Ba (2 at 3.79 and 2 at 3.88 Å) [distorted cuboctahedron]"}, "lowest_mixture_of_other_formulas": [{"formula": "BaAuIn3", "space_group": "I4mm", "share_of_atoms": 0.5, "formation_energy_eV_per_atom": -0.616, "structure_is_by_analogy": true}, {"formula": "BaAuInSn2", "space_group": "Imm2", "share_of_atoms": 0.5, "formation_energy_eV_per_atom": -0.591, "structure_is_from": "Alexandria"}], "energy_above_that_mixture_meV_per_atom": 4}, "structure": {"cell": {"a": 4.856, "b": 4.879, "c": 11.858}, "sites": [["Ba", "2a", 0, 0, 0], ["Au", "2a", 0, 0, 0.3737], ["In", "2a", 0, 0, 0.6031], ["In", "2b", 0, 0.5, 0.2555], ["Sn", "2b", 0, 0.5, 0.7552]], "relaxed_in": "r²SCAN", "before_relaxation": {"source": "a calculated one from the Alexandria database", "space_group": "Imm2", "cell": {"a": 4.896, "b": 4.929, "c": 11.989}, "sites": [["Ba", "2a", 0, 0, 0], ["Au", "2a", 0, 0, 0.3761], ["In", "2a", 0, 0, 0.6045], ["In", "2b", 0, 0.5, 0.2578], ["Sn", "2b", 0, 0.5, 0.7555]]}}, "notes_on_the_results": {"notes": ["The crystal lies 30 meV per atom above another structure of this formula, one from OQMD in space group I4mm. That structure has a formation energy of −0.629 eV per atom and 28.2 Å³ per atom, and is listed with 5 atoms in its primitive cell. On its own mesh of k-points, that structure's gap is zero in r²SCAN.", "No moments survive from a start with parallel spins."]}, "run_times": {"relaxation_and_ground_state": ["The learned potential PET-MAD, first guess at the structure, which DFT may not use (5 atoms): 15 s on 4 vCPUs (Intel Xeon).", "r²SCAN single point, 4 runs (5 atoms): from 7 s (64 k-points, spin-polarised) to 20 s (600 k-points) on 4 vCPUs (AMD EPYC), summing to 50 s.", "r²SCAN relaxation (5 atoms, 256 k-points, 5 steps): 22 s on 4 vCPUs (AMD EPYC).", "r²SCAN relaxation (5 atoms, 600 k-points, 5 steps): 14 s on 16 vCPUs (AMD EPYC).", "r²SCAN single point with band energies (5 atoms, 320 k-points, bands at 258 k-points): 41 s on 4 vCPUs (AMD EPYC).", "r²SCAN single point with density of states (5 atoms, 147 k-points, 1,176-point k-mesh for the density of states): 22 s on 4 vCPUs (AMD EPYC).", "r²SCAN+SOC single point with density of states (5 atoms, 147 k-points, 1,176-point k-mesh for the density of states): 23 s on 16 vCPUs (AMD EPYC).", "Together these used 20 vCPU-minutes."]}}